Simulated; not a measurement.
{"formula": "Rb2KZn2F7", "space_group": "I4/mmm", "property": "effective masses", "method": {"name": "r²SCAN without spin–orbit coupling or phonons, as the bare bands' conductivity masses, averaged over each edge's carriers at 300 K", "program": "The DFT code and BoltzTraP2 26.3.1", "known_error": "In our tests against HSE06 with spin–orbit coupling, r²SCAN's mean masses were 8% off for the electrons of 12 semiconductors and 13% off for the holes of nine, which were mostly too light."}, "notes": ["A carrier's mass is the harmonic mean over directions.", "The distance to the next band is the least at one k-point, among the states within 0.1 eV of the edge.", "Values are capped at 50 mₑ. A heavier mass is only rough, and the interpolation's noise can make it far too light.", "Coordinates of k are in the reciprocal axes of the conventional cell.", "The remaining notes are on the crystal's structure and ground state.", "The gap of a halide in r²SCAN is typically 25 to 35% too narrow, by our tests."], "values": {"electron_mass_mₑ": 0.49, "electron_masses_by_direction_mₑ": {"in the ab plane": 0.48, "along c": 0.51}, "electron_density_of_states_mass_mₑ": 0.49, "effective_density_of_conduction_states_at_300_K_per_cm3": 8.5e+18, "conduction_bottom_at": "Γ", "distance_to_the_next_conduction_band_eV": 1.49, "hole_mass_mₑ": 2.1, "hole_masses_by_direction_mₑ": {"in the ab plane": 1.4, "along c": "over 50"}, "hole_density_of_states_mass_mₑ": 6.6, "effective_density_of_valence_states_at_300_K_per_cm3": 4.3e+20, "valence_top_at": "zone-boundary point k = (0.5, 0.5, 0)", "distance_to_the_next_valence_band_eV": 0.0}, "structure": {"cell": {"a": 4.093, "c": 21.748}, "sites": [["Rb", "4e", 0, 0, 0.184], ["K", "2a", 0, 0, 0], ["Zn", "4e", 0, 0, 0.4072], ["F", "2b", 0, 0, 0.5], ["F", "4e", 0, 0, 0.3146], ["F", "8g", 0, 0.5, 0.091]], "relaxed_in": "r²SCAN", "starting_structure": "a calculated one, made by putting other elements into a structure from the Materials Project or the Crystallography Open Database and relaxing it with the learned potential PET-OMat"}, "ground_state": {"method": "r²SCAN", "program": "dft", "energy_above_hull_meV_per_atom": 0, "magnetic_order": "none"}, "notes_on_the_results": {"notes": ["Holes, whose edge lies at the zone-boundary point k = (0.5, 0.5, 0): 1.43 mₑ in the ab plane and over 1500 along c, with a harmonic mean of 2.14. Their density-of-states mass, with all bands and valleys, is 6.65 mₑ. Two bands meet at the edge, to within 5 meV."]}, "run_times": {"this_property": ["r²SCAN single point with band energies, 2 runs (12 atoms, 64 k-points): 15 s (bands at 40 k-points) and 19 s (bands at 72 k-points) on 4 vCPUs (Intel Xeon).", "r²SCAN single point with band energies, 4 runs (12 atoms, 64 k-points): from 7 s (bands at 250 k-points) to 22 s (bands at 320 k-points) on 16 vCPUs, summing to 47 s.", "BoltzTraP2, band interpolation and Boltzmann transport (12 atoms, 4 bands, 512 irreducible k-points): 15 s on 4 vCPUs (AMD EPYC).", "Together these used 16 vCPU-minutes."]}}